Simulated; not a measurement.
{"formula": "Co2FeSe4", "space_group": "C2/m", "property": "magnetic moments under pressure", "method": {"name": "r²SCAN, from cells of slightly less and more volume with the shape and atoms relaxed, at 0 K", "program": "dft", "known_error": "In our tests of r²SCAN on three strongly magnetic metals, the net moment's fall with pressure was within 12% of the measured one in two of them, but three times too small in YFe₂, and in 29 crystals whose d ln m/d ln V was 1 or more, another meta-GGA found no magnetic order in half, and typically differed by a factor of two in the rest."}, "notes": ["The remaining notes are on the crystal's structure and ground state.", "A non-collinear magnetic order, of which none was calculated, may be lower.", "Without a U, r²SCAN can turn an insulating sulfide or selenide with moments into a metal, as r²SCAN did GaV₄S₈ in our tests, though most such metals had no gap in HSE06 either.", "r²SCAN can give a metal moments that are too large, or that the real one lacks, and can choose the wrong order."], "caution": "Some of these results are doubtful; see the notes after them.", "structure": {"cell": {"a": 12.783, "b": 3.553, "c": 6.175, "beta": 119.62}, "sites": [["Co", "4i", 0.2551, 0, 0.2657], ["Fe", "2a", 0, 0, 0], ["Se", "4i", 0.1377, 0, 0.4657], ["Se", "4i", 0.363, 0, 0.0329]], "relaxed_in": "r²SCAN", "starting_structure": "a calculated one from the Materials Project"}, "values": {"log_moment_slope_with_log_volume": null, "hydrostatic_bulk_modulus_GPa": null}, "ground_state": {"method": "r²SCAN", "program": "dft", "energy_above_hull_meV_per_atom": 64, "magnetic_order": "antiferromagnetic"}, "notes_on_the_results": {"notes": ["Under pressure the cell has a strain that costs next to nothing, so no slope is given.", "Its elastic constants didn't settle whether the structure is mechanically stable, and these results are for it with its symmetry kept."]}, "run_times": {"this_property": ["r²SCAN relaxation in a fixed cell, 5 runs (14 atoms, 336 k-points, spin-polarised): from 47 s (3 steps) to 2.0 min (5 steps) on 16 vCPUs (Intel Xeon), summing to 7.4 min."]}}